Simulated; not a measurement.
{"formula": "RbLa2CuSe3S", "space_group": "Cmcm", "property": "relaxed structure and formation energy", "method": {"name": "r²SCAN+rVV10", "program": "dft"}, "notes": ["A learned potential took the relaxation's first steps, and DFT finished it. No distortion of lower symmetry was looked for, except any that an order of spins or orbitals brings, so the crystal may be unstable against one.", "The hull is built from a list of measured and predicted phases of these elements, in the same method. Most of those were relaxed by a learned potential and then loosely by DFT, which in a few left the potential's cell as it was.", "In our tests the cohesive energies of 22 transition metals missed by 0.4 eV per atom on average, and a compound carries its elements' errors in proportion.", "A label such as Se1 counts that element's sites, in the structure's order.", "Our list of phases has no other structure of this formula, so none was compared.", "r²SCAN+rVV10 puts Cu's and Ag's filled d levels too high, so such a compound's gap is typically 0.6 to 1.1 eV too narrow, and can close."], "values": {"formation_energy_eV_per_atom": -1.852, "energy_above_hull_meV_per_atom": 19, "cohesive_energy_eV_per_atom": 4.93, "band_gap_eV": 1.26, "gap_is_direct": false, "least_direct_gap_eV": 1.3, "density_g_per_cm3": 5.11, "volume_Å3_per_atom": 28.27, "magnetic_order": "none", "dimensions_of_bonding": 3, "is_polar": false, "nearest_neighbours_Å": {"Cu–S": 2.43, "Cu–Se": 2.46, "La–S": 2.81, "La–Se": 2.96, "Rb–S": 3.36}, "neighbours": {"Rb": "2 S at 3.36 Å, 6 Se (4 at 3.50 and 2 at 3.90 Å) and 1 Cu at 3.79 Å", "La": "1 S at 2.81 Å, 5 Se (2 at 2.96, 1 at 3.02 and 2 at 3.06 Å) and 2 Cu at 3.45 Å [LaSSe₅ octahedron, angles 85 to 96°]", "Cu": "2 S at 2.43 Å, 2 Se at 2.46 Å and 4 La at 3.45 Å [CuS₂Se₂ tetrahedron, angles 103 to 121°]", "Se1": "4 La at 3.06 Å and 2 Rb at 3.90 Å", "Se2": "1 Cu at 2.46 Å, 3 La (2 at 2.96 and 1 at 3.02 Å) and 2 Rb at 3.50 Å", "S": "2 Cu at 2.43 Å (121° apart), 2 La at 2.81 Å and 2 Rb at 3.36 Å"}, "lowest_mixture_of_other_formulas": [{"formula": "RbLaSe2", "space_group": "R-3m", "share_of_atoms": 0.5, "formation_energy_eV_per_atom": -2.088, "structure_is_from": "the Materials Project"}, {"formula": "LaCuSeS", "space_group": "P2_1/c", "share_of_atoms": 0.5, "formation_energy_eV_per_atom": -1.655, "structure_is_by_analogy": true}], "energy_above_that_mixture_meV_per_atom": 19}, "structure": {"cell": {"a": 4.246, "b": 14.645, "c": 14.548}, "sites": [["Rb", "4c", 0, 0.0968, 0.25], ["La", "8f", 0, 0.3645, 0.0651], ["Cu", "4c", 0, 0.8381, 0.25], ["Se", "4a", 0, 0, 0], ["Se", "8f", 0, 0.2664, 0.6173], ["S", "4c", 0, 0.4194, 0.25]], "relaxed_in": "r²SCAN+rVV10", "before_relaxation": {"source": "a calculated one from the Open Quantum Materials Database", "space_group": "Cmcm", "cell": {"a": 4.272, "b": 14.784, "c": 14.626}, "sites": [["Rb", "4c", 0, 0.0983, 0.25], ["La", "8f", 0, 0.3649, 0.0654], ["Cu", "4c", 0, 0.8398, 0.25], ["Se", "4a", 0, 0, 0], ["Se", "8f", 0, 0.2651, 0.6163], ["S", "4c", 0, 0.4208, 0.25]]}}, "notes_on_the_results": {"notes": ["Through its 5 Se and 1 S, La shares edges with 5 La and 2 Cu, and corners with 3 La (La–S/Se–La 147 to 180°) and 1 Cu. Through its 2 Se and 2 S, Cu shares edges with 4 La, and corners with 2 La and 2 Cu (Cu–S–Cu 121°). That count leaves out Rb.", "The formation energy is relative to bcc Rb, double hcp La, fcc Cu, trigonal Se and orthorhombic S₈.", "No moments survive from a start with parallel spins.", "The band gap is indirect, from Γ to the zone-boundary point k = (0, 1, 0). The least direct gap lies at the zone-boundary point k = (0, 1, 0). Here k is in the reciprocal axes of the conventional cell."], "on_the_method": {"known_error": "On compounds with a large volume per atom in our tests, it missed measured formation enthalpies by 0.06 eV per atom and volumes by 1.7% on average. Its competing phases and elements may have used any of our builds. Put on one zero, their energies agreed within 0.13 meV per atom in nine of ten, but about one magnetic run in fifty ended in another state."}}, "run_times": {"relaxation_and_ground_state": ["The learned potential PET-MAD, first guess at the structure, which DFT may not use (16 atoms): 16 s on 4 vCPUs (AMD EPYC).", "r²SCAN+rVV10 single point, 2 runs (16 atoms): 38 s (24 k-points, spin-polarised) and 63 s (80 k-points) on 4 vCPUs (Intel Xeon).", "r²SCAN+rVV10 relaxation (16 atoms, 24 k-points, 6 steps): 20 s on 16 vCPUs (Intel Xeon).", "r²SCAN+rVV10 single point with band energies, 2 runs (16 atoms, 24 k-points): 13 s (bands at 25 k-points) and 25 s (bands at 60 k-points) on 16 vCPUs (Intel Xeon).", "r²SCAN+rVV10 single point with band energies (16 atoms, 24 k-points, bands at 9 k-points): 45 s on 4 vCPUs (Intel Xeon).", "Together these used 26 vCPU-minutes."]}}